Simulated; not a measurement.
{"formula": "LaY2Te4", "space_group": "Cmcm", "property": "orbital make-up of the electronic states", "method": {"name": "r²SCAN+rVV10, with Löwdin's projections of the states", "program": "our DFT code", "known_error": "In our tests on 61 crystals, our DFT code and VASP agreed within 0.05 eV on a centre and 1 point on a share nine times in ten, but another choice of orbitals often changes a share by 10 to 60% of itself, and typically moves a centre by 0.1 eV, or by 0.3 for an early metal's d and 0.7 for a metal's p."}, "notes": ["Our DFT code projects the states on free atoms' orbitals, made orthogonal by Löwdin's method, and our own script averages over energy, so counts and shares are approximate.", "A shell's centre is the mean energy of the middle 80% of its filled states, over all its element's atoms, and its marks are the means around their 10% and 90% points. Its count includes its share of the bonds, so a formally empty shell has one too.", "Energies are from the Fermi level, and states are counted down to −12 eV, or −17 for La 5d, Y 4d, Te 5s and Te 5p. A shell may have gaps between its marks, so its centre is a mean and needn't be a level. Weight in a distant band can pull a mark far out, and the centre too.", "Densities of states are of both spins, and are converged to about 5%, except beside narrow peaks and in dips. Those at the Fermi level are averaged over about 0.1 eV, so beside a steep edge they take in its tail.", "The rest of the states lies in shells that aren't named, such as most elements' outer s, or in no orbital, as between the atoms. Most metals' empty p shells aren't projected on, so their neighbours' counts and shares take in part of that weight.", "The d shells of La and Y are wide enough to take in part of the neighbours' states, so their weight in the filled states and at the Fermi level can be too high.", "The f shell of La is empty in the free atom, so its count is mixed in from other states, and its weight in the filled states and at the Fermi level depends much on the projection.", "These states are calculated without spin–orbit coupling, which would split Te 5p."], "structure": {"cell": {"a": 4.342, "b": 14.316, "c": 14.895}, "sites": [["La", "4c", 0, 0.121, 0.25], ["Y", "8f", 0, 0.3683, 0.0654], ["Te", "4a", 0, 0, 0], ["Te", "4c", 0, 0.4547, 0.25], ["Te", "8f", 0, 0.2736, 0.6205]], "relaxed_in": "r²SCAN+rVV10", "starting_structure": "a calculated one from the Alexandria database"}, "values": {"filled_shells": {"La 5d": {"electrons_per_atom": 1.9, "centre_eV": null, "lower_mark_eV": null, "upper_mark_eV": -1.3}, "La 4f": {"electrons_per_atom": 0.2, "centre_eV": -2.45, "lower_mark_eV": -4.3, "upper_mark_eV": -0.1}, "Y 4d": {"electrons_per_atom": 2.0, "centre_eV": null, "lower_mark_eV": null, "upper_mark_eV": -0.9}, "Te 5s": {"electrons_per_atom": 1.7, "centre_eV": -12.3, "lower_mark_eV": -12.7, "upper_mark_eV": -11.9}, "Te 5p": {"electrons_per_atom": 4.6, "centre_eV": -3.91, "lower_mark_eV": -5.2, "upper_mark_eV": -2.7}}, "states_at_the_fermi_level_per_eV_per_atom": 0.4, "mean_states_per_eV_per_atom_in_ranges_from_the_fermi_level": {"−1.5 to 0 eV": 0.096, "−0.3 to 0 eV": 0.22, "0 to 0.3 eV": 0.65, "0 to 1.5 eV": 2.21}, "shares_at_the_fermi_level_percent": {"Y 4d": 55, "La 5d": 19, "La 4f": 11, "Te 5p": 7, "Te 5s": 1, "the rest": 7}, "states_at_the_fermi_level_per_eV_per_atom_of_its_element": {"La 5d": 0.54, "La 4f": 0.31, "Y 4d": 0.77, "Te 5s": 0.004, "Te 5p": 0.052}}, "ground_state": {"method": "r²SCAN+rVV10", "program": "our DFT code", "energy_above_hull_meV_per_atom": 20, "magnetic_order": "none"}, "notes_on_the_results": {"notes": ["Part of La 5d lies far down, among the s bands, which pull its lower mark down to −9.8 eV, and can pull its centre too, which comes out at −4.11 eV, so neither is given as a value.", "Part of Y 4d lies far down, among the s bands, which pull its lower mark down to −10.0 eV, and can pull its centre too, which comes out at −4.08 eV, so neither is given as a value.", "Within 1.5 eV of the Fermi level the density of states, per eV and atom and averaged over about 0.1 eV, is highest (6.21) at +0.95 eV. It stays above half of that from +0.78 to +1.18 eV. Unaveraged, it is under 0.002, as in a gap or a very light band, from about −1.78 to −1.28 eV."]}, "run_times": {"this_property": ["Our DFT code, r²SCAN+rVV10 single point with density of states (14 atoms, 243 k-points, 1,280-point k-mesh for the density of states): 83 s on 16 vCPUs (AMD EPYC)."]}}